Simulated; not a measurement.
{"formula": "Cu2Ti3Nb(PO4)6", "space_group": "R3", "property": "relaxed structure and formation energy", "method": {"name": "r²SCAN+U (U = 1.4 eV on Ti)", "program": "dft", "known_error": "On oxides and halides with a U in our tests, it missed measured formation enthalpies by 0.03 eV per atom and volumes by 1% on average. Its competing phases and elements may have used any of our builds. Put on one zero, their energies agreed within 0.13 meV per atom in nine of ten, but about one magnetic run in fifty ended in another state."}, "notes": ["A learned potential took the relaxation's first steps, and DFT finished it. No distortion of lower symmetry was looked for, except any that an order of spins or orbitals brings, so the crystal may be unstable against one.", "The hull is built from a list of measured and predicted phases of these elements, in the same method. Most of those were relaxed by a learned potential and then loosely by DFT, which in a few left the potential's cell as it was.", "The energies of the metals with a U, and of O₂, F₂ and Cl₂, each have a shift that is fitted to measured formation enthalpies.", "A label such as Cu1 counts that element's sites, in the structure's order.", "Our list of phases has no other structure of this formula, so none was compared.", "The relaxed crystal is itself among the listed phases, one from the Materials Project.", "r²SCAN binds monovalent Cu in oxides too weakly against divalent Cu and the metal, by about 0.1 eV for each Cu atom in our test against measurement. So it makes Cu₂O unstable against CuO and Cu, though the real one is stable.", "In our tests on six oxides and oxyhalides of Ti or V with one d electron, the gap in r²SCAN with a U was 0.1 to 0.7 eV too narrow in three, but about 0.8 too wide in the three whose measured gaps are only 0.1 to 0.2 eV.", "r²SCAN+U can choose the wrong magnetic order, or give one to a crystal that really has none.", "A U can give moments to a compound with one d electron that really has none, as it does the metal SrVO₃, and VO₂, whose ions really pair."], "caution": "Some of these results are doubtful; see the notes after them.", "values": {"formation_energy_eV_per_atom": -2.575, "energy_above_hull_meV_per_atom": 57, "band_gap_eV": 0.51, "gap_is_direct": false, "least_direct_gap_eV": 0.53, "density_g_per_cm3": 3.42, "volume_Å3_per_atom": 12.6, "magnetic_order": "ferromagnetic", "kind_of_order_is_decided_in_this_method": false, "net_moment_μB_per_formula_unit": 1.0, "dimensions_of_bonding": 3, "is_polar": true, "nearest_neighbours_Å": {"P–O": 1.5, "Ti–O": 1.9, "Nb–O": 1.95, "Cu–O": 2.27}, "neighbours": {"Cu1 and Cu2": "6 O at 2.27 to 2.35 Å", "Ti1 and Ti2": "6 O at 1.90 to 1.98 Å [TiO₆ octahedron, angles 84 to 95°]", "Ti3": "6 O (3 at 1.99 and 3 at 2.05 Å) [TiO₆ octahedron, angles 84 to 96°]", "Nb": "6 O (3 at 1.95 and 3 at 2.01 Å) [NbO₆ octahedron, angles 85 to 95°]", "P1 and P2": "4 O at 1.50 to 1.56 Å", "O1, O2 and O6": "1 P at 1.50 to 1.53 Å and 1 Ti at 1.90 to 1.99 Å (P–O–Ti 154 to 157°)", "O3, O7 and O8": "1 P at 1.52 to 1.54 Å, 1 Ti at 1.98 to 2.05 Å and 1 Cu at 2.27 to 2.29 Å", "O4": "1 P at 1.56 Å, 1 Nb at 2.01 Å (P–O–Nb 139°) and 1 Cu at 2.35 Å", "O5": "1 P at 1.56 Å and 1 Nb at 1.95 Å (P–O–Nb 159°)"}, "shortest_distances_of_other_pairs_Å": {"Cu–Ti": 2.93, "Cu–Nb": 3.02}, "lowest_mixture_of_other_formulas": [{"formula": "TiNb(PO4)3", "space_group": "R3c", "share_of_atoms": 0.472, "formation_energy_eV_per_atom": -2.79, "structure_is_from": "the Materials Project"}, {"formula": "TiP2O7", "space_group": "P2_1/c", "share_of_atoms": 0.278, "formation_energy_eV_per_atom": -2.761, "structure_is_by_analogy": true}, {"formula": "CuTi2O2(PO4)2", "space_group": "P2_1/c", "share_of_atoms": 0.208, "formation_energy_eV_per_atom": -2.626, "structure_is_from": "OQMD"}, {"formula": "Cu", "share_of_atoms": 0.042}], "energy_above_that_mixture_meV_per_atom": 57}, "structure": {"cell": {"a": 8.651, "c": 21.001}, "sites": [["Cu", "3a", 0, 0, 0.0004], ["Cu", "3a", 0, 0, 0.4974], ["Ti", "3a", 0, 0, 0.14], ["Ti", "3a", 0, 0, 0.3578], ["Ti", "3a", 0, 0, 0.6382], ["Nb", "3a", 0, 0, 0.8565], ["P", "9b", 0.0021, 0.715, 0.248], ["P", "9b", 0.0387, 0.3725, 0.4123], ["O", "9b", 0.0083, 0.2017, 0.6863], ["O", "9b", -0.0096, 0.8107, 0.1887], ["O", "9b", 0.0249, 0.1887, 0.4174], ["O", "9b", 0.0223, 0.832, 0.9167], ["O", "9b", 0.1456, 0.4779, 0.4722], ["O", "9b", 0.1497, 0.6736, 0.9748], ["O", "9b", 0.1639, 0.4835, 0.7468], ["O", "9b", 0.1678, 0.6978, 0.2429]], "relaxed_in": "r²SCAN+U (U = 1.4 eV on Ti)", "before_relaxation": {"source": "a calculated one from the Materials Project", "space_group": "R3", "cell": {"a": 8.722, "c": 21.3}, "sites": [["Cu", "3a", 0, 0, 0], ["Cu", "3a", 0, 0, 0.4976], ["Ti", "3a", 0, 0, 0.1401], ["Ti", "3a", 0, 0, 0.356], ["Ti", "3a", 0, 0, 0.6401], ["Nb", "3a", 0, 0, 0.8564], ["P", "9b", 0.0051, 0.7153, 0.248], ["P", "9b", 0.04, 0.3733, 0.4129], ["O", "9b", 0.0068, 0.1921, 0.6881], ["O", "9b", 0.007, 0.8156, 0.1883], ["O", "9b", 0.0227, 0.1888, 0.4153], ["O", "9b", 0.0238, 0.8303, 0.9165], ["O", "9b", 0.145, 0.4715, 0.473], ["O", "9b", 0.1491, 0.6721, 0.974], ["O", "9b", 0.1677, 0.4783, 0.7459], ["O", "9b", 0.1684, 0.6915, 0.2464]]}}, "notes_on_the_results": {"notes": ["Through its 6 O, Cu1 shares faces with 1 Ti and 1 Nb, and corners with 6 P. Through its 6 O, Cu2 shares faces with 2 Ti, and corners with 6 P. Through its 6 O, each Ti shares a face with 1 Cu, and corners with 6 P. Through its 6 O, Nb shares a face with 1 Cu, and corners with 6 P. Through its 4 O, each P shares corners with 2 Cu, 3 Ti and 1 Nb.", "The formation energy is relative to fcc Cu, Ti's fitted energy, bcc Nb, black P (measured enthalpies usually start from red P or else from white P, which lies higher) and O₂'s fitted energy.", "The magnetic order is undecided, since the lowest states are too close to rank with confidence. The spins lie 8.6 Å or more apart and hardly couple, so they would be paramagnetic at all but the lowest temperatures.", "Occupations of the d shells' natural orbitals, out of 1 for each spin, with U = 1.4 eV on Ti: Ti1, 0.27 × 2, 0.17 × 2, 0.16 in both spins; Ti2, majority 0.26 × 2, 0.17 × 3 and minority 0.26 × 2, 0.17 × 2, 0.16; Ti3, majority 0.91, 0.21 × 2, 0.11 × 2 and minority 0.19 × 2, 0.09 × 2, 0.07.", "The electrons with a U may settle in several states, and this is the lowest that a search found in this cell.", "The band gap is indirect, from the zone-boundary point k = (0, 0, 1.5) to a point near k = (0.48, −0.46, 0.56). Both edges of the gap belong to the majority spin. The least direct gap within one spin lies at a point near k = (0.06, 0.5, 0.67). Here k is in the reciprocal axes of the conventional cell."]}, "run_times": {"relaxation_and_ground_state": ["The learned potential PET-MAD, first guess at the structure, which DFT may not use (36 atoms): 21 s on 4 vCPUs (AMD EPYC).", "r²SCAN+U single point, 11 runs: from 11 s (36 atoms, 50 k-points, light settings) to 1.9 min (72 atoms, 32 k-points, spin-polarised, light settings) on 16 vCPUs (AMD EPYC), summing to 8.3 min.", "r²SCAN+U single point, 2 runs (36 atoms, 16 k-points, spin-polarised, light settings): 17 to 31 s each on 4 vCPUs (AMD EPYC).", "r²SCAN+U search for the lowest filling of the orbitals, 2 runs (36 atoms, 9 k-points, spin-polarised, light settings): 32 s to 3.9 min each on 4 vCPUs (AMD EPYC).", "r²SCAN+U relaxation, 3 runs (36 atoms): from 25 s (50 k-points, 6 steps) to 3.4 min (98 k-points, spin-polarised, 16 steps) on 16 vCPUs (AMD EPYC), summing to 4.3 min.", "r²SCAN+U single point with band energies, 2 runs (36 atoms, 98 k-points, spin-polarised): 94 s (bands at 73 k-points) and 2.2 min (bands at 60 k-points) on 16 vCPUs.", "Together these used 4.7 vCPU-hours."]}}